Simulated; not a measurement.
{"formula": "AgHg2BS4", "space_group": "Pmn2_1", "property": "point defect", "of": {"defect": "B vacancy"}, "method": {"name": "HSE06 supercell at one k-point, with the atoms held where r²SCAN left them after a search in PBEsol, and corrected for its size", "program": "VASP 6.6.1, with our DFT code for the band gap and the permittivities, and pydefect 0.10.1 for the correction"}, "notes": ["Charges from +1 to −3 were calculated, in a supercell of 64 atoms whose images lie 12.1 Å apart. There, at one mean-value k-point, away from Γ, VASP relaxed 35 defect structures with PBEsol, and then, with r²SCAN, the best at each charge that the defect held. A relaxation stops, often at its first step in the second functional, once it is predicted to gain under 4 meV more in the first or 8 meV in the second, and that gain is counted. One that runs out of steps may have up to 50 meV left. The size correction (after Kumagai and Oba) uses a static permittivity of 14 to 23 by axis.", "The remaining notes are on the crystal's structure and ground state.", "r²SCAN puts Cu's and Ag's filled d levels too high, so such a compound's gap is typically 0.6 to 1.1 eV too narrow, and can close."], "caution": "Some of these results are doubtful; see the notes after them.", "structure": {"cell": {"a": 7.796, "b": 6.621, "c": 6.456}, "sites": [["Ag", "2a", 0, 0.148, 0], ["Hg", "4b", 0.2432, 0.2992, 0.4694], ["B", "2a", 0, 0.8108, 0.4944], ["S", "2a", 0, 0.0816, 0.6084], ["S", "2a", 0, 0.8099, 0.1947], ["S", "4b", 0.2088, 0.6784, 0.5848]], "relaxed_in": "r²SCAN", "starting_structure": "a calculated one from the Alexandria database"}, "values": {"host_band_gap_eV": 1.64, "stable_charges": [1, -1, -3], "further_charges_may_be_stable": true, "transition_levels": [{"charges": "+1/-1", "above_valence_band_eV": 1.06, "below_conduction_band_eV": 0.58}, {"charges": "-1/-3", "above_valence_band_eV": 1.42, "below_conduction_band_eV": 0.22}]}, "ground_state": {"method": "r²SCAN", "program": "our DFT code", "energy_above_hull_meV_per_atom": 29, "magnetic_order": "none"}, "notes_on_the_results": {"notes": ["VASP then ran HSE06 on six of the defect's structures and on the perfect cell, with the atoms held. Those are the states that were stable in r²SCAN or might become so, and the hybrid hasn't tested any other charge. The valence-band top is the perfect cell's highest level, moved by r²SCAN's step from its k-point to the true top, and the gap of 1.6 eV is HSE06's by our DFT code. These values leave out spin–orbit coupling, which narrows the ground state's gap by 0.02 eV.", "As the Fermi level rises through the gap, the defect's charge goes from +1 to −1, then −3. (+1/−1) lies 1.06 eV above the valence-band top and 0.58 eV below the conduction-band bottom. It takes more than one electron at once (negative U), and there the charge 0 lies 0.19 eV higher. (−1/−3) lies 1.42 eV above the valence-band top and 0.22 eV below the conduction-band bottom. It takes more than one electron at once (negative U), and there the charge −2 lies 0.75 eV higher.", "Counting from the valence-band top, the study from r²SCAN's energies, in the same gap, has (+1/−1) at 0.98 eV; (−1/−3) at 1.32 eV.", "At a charge of −3, its 4 nearest S (at first 1.94 Å away) move by up to 0.3 Å outwards. At a charge of −1, one S atom nearby moves 1.5 Å towards the site, and then has 2 S at 2.08 Å. At a charge of +1, one S atom nearby moves 1.9 Å, into the empty site, and then has 3 S at 2.06 Å.", "At a charge of −1 or above, the vacancy's holes can bond the anions around it in many ways. So further starting structures brought those anions together, or moved one towards the empty site. The most promising new structures, if any, were also relaxed in r²SCAN, and count where it finds them clearly lower. A still lower one isn't ruled out. That near the conduction-band bottom, and at so high a charge, (−1/−3) may not lie in the gap at all, given the error of the correction for the cell's size.", "At a charge of +1 it has in effect become S on B's site beside a vacancy of S. No barrier to that change was calculated, so a plain vacancy may persist, with other levels. Only the nearest neighbours are listed, so longer bonds may be left out.", "The study in r²SCAN has these doubts, which the hybrid hasn't tested. With the Fermi level at the valence-band top, S on B's site and a distant vacancy of S together cost 1.0 eV less, so there this vacancy may turn into such a pair."], "on_the_method": {"known_error": "This sort of defect wasn't checked systematically, but donors' levels deeper than 0.1 eV were 0.3 eV from measured ones on average, and anion vacancies' 0.5 eV."}}, "run_times": {"this_property": ["Our DFT code, r²SCAN single point (16 atoms, 36 k-points): 16 s on 4 vCPUs (Intel Xeon 6975P-C).", "Our DFT code, HSE06 single point with band energies (16 atoms, 54 k-points, bands at 2 k-points): 3.2 min on 16 vCPUs (AMD EPYC).", "Our DFT code, r²SCAN single point with band energies (16 atoms, 64 k-points, bands at 4 k-points): 21 s on 4 vCPUs (AMD EPYC).", "Our DFT code, r²SCAN DFPT Γ-point phonons, permittivity and Born charges with their ground state (16 atoms, 72 k-points, 294-point k-mesh for the density and further k-points of its own for the field's response): 2.9 min on 16 vCPUs (AMD EPYC).", "Our DFT code, r²SCAN DFPT Γ-point phonons with their ground state (16 atoms, 256 k-points): 3.3 min on 16 vCPUs (AMD EPYC).", "pydefect, finite-size charge corrections, 47 runs: 2 to 4 s each on 4 vCPUs, summing to 1.9 min.", "Its runs, timed or not, include those on the perfect crystal, and the semilocal search for the defect's structures."]}}